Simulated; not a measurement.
{"formula": "RbPu(CO3)2", "space_group": "C2/c", "property": "electric field gradients and quadrupole couplings", "method": {"name": "r²SCAN+U (U = 1 eV on Pu)", "program": "dft", "known_error": "In our tests on 74 crystals, none a known magnet or with a U, 83 quadrupole couplings lay typically 10% from the measured ones, but small ones can be far off, and in four salts with nearly degenerate d orbitals Fe's Mössbauer splittings were mostly 1.6 to 3 times too large."}, "notes": ["The gradients are for atoms at rest. Vzz is the tensor's principal value of largest size. A coupling is the size of eQVzz/h, for the isotope's tabulated quadrupole moment Q (Stone, IAEA, INDC(NDS)-0833, 2021). A site's number counts its element's sites in the structure's order.", "Spin–orbit coupling is left out, which can move the gradients at and beside Pu. In our tests it moved some heavy elements' by next to nothing, and Bi's in Bi₂Se₃ by over half.", "The gradients are those of the magnetic state, whose order, uneven filling of the orbitals or slight distortion can give a site a gradient or an asymmetry that the structure's symmetry forbids. Where it makes a site's atoms differ, the largest is given. An NQR line leaves out the hyperfine field of that order, which would split it.", "The remaining notes are on the crystal's structure and ground state.", "With spin–orbit coupling a gap in r²SCAN+U is usually too narrow, so it needn't be nearer the real one than the gap without.", "r²SCAN+U can choose the wrong magnetic order, or give one to a crystal that really has none."], "caution": "Some of these results are doubtful; see the notes after them.", "values": {"sites": {"Rb": {"Vzz_1e21_V_per_m2": 1.62, "asymmetry": 0.44, "Vzz_axis": "along b", "isotope": "87Rb", "quadrupole_coupling_size_MHz": 5.23, "highest_NQR_line_MHz": 2.7}, "Pu": {"Vzz_1e21_V_per_m2": null}, "C": {"Vzz_1e21_V_per_m2": 2.85, "asymmetry": 0.2}, "O1": {"Vzz_1e21_V_per_m2": 12.2, "asymmetry": 0.66, "isotope": "17O", "quadrupole_coupling_size_MHz": 7.54, "highest_NQR_line_MHz": 2.11}, "O2": {"Vzz_1e21_V_per_m2": -12.0, "asymmetry": 0.98, "isotope": "17O", "quadrupole_coupling_size_MHz": 7.43, "highest_NQR_line_MHz": 1.97}, "O3": {"Vzz_1e21_V_per_m2": 11.1, "asymmetry": 0.9, "isotope": "17O", "quadrupole_coupling_size_MHz": 6.89, "highest_NQR_line_MHz": 1.85}}}, "structure": {"cell": {"a": 8.889, "b": 9.793, "c": 7.156, "beta": 111.04}, "sites": [["Rb", "4e", 0, 0.1184, 0.25], ["Pu", "4e", 0, 0.6063, 0.25], ["C", "8f", 0.2264, 0.3818, 0.2547], ["O", "8f", 0.0867, 0.3823, 0.1094], ["O", "8f", 0.1752, 0.2162, 0.7241], ["O", "8f", 0.2419, 0.0175, 0.6226]], "relaxed_in": "r²SCAN+U (U = 1 eV on Pu)", "starting_structure": "a calculated one from the Alexandria database"}, "ground_state": {"method": "r²SCAN+U", "program": "dft", "energy_above_hull_meV_per_atom": 0, "magnetic_order": "antiferromagnetic"}, "notes_on_the_results": {"notes": ["In 10²¹ V/m², Vzz comes out as −9.28 (asymmetry 0.35) at Pu. That isn't given as a value, since the f shell may be partly filled, and this calculation can't be relied on for which of its orbitals are filled.", "Where the asymmetry is near 1, Vzz's sign and axis say little.", "The remaining notes are on the crystal's structure and ground state.", "The ground state's moments on plutonium are the spins alone, without the orbital moments that spin–orbit coupling brings. The real moments on plutonium, and their order, may be quite different, or they may vanish.", "The electrons with a U may settle in several states, and this is the lowest that a search found in this cell.", "The ground state's band edges weren't searched for again with spin–orbit coupling, so its gap with that may be too wide."]}, "run_times": {"this_property": ["r²SCAN+U single point with electric field gradients (40 atoms, 72 k-points, spin-polarised): 44 s on 16 vCPUs (Intel Xeon)."]}}